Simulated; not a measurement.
{"formula": "Rb4Zn7As7", "space_group": "Cmcm", "property": "orbital make-up of the electronic states", "method": {"name": "r²SCAN+rVV10, with Löwdin's projections of the states", "program": "our DFT code", "known_error": "In our tests on 61 crystals, our DFT code and VASP agreed within 0.05 eV on a centre and 1 point on a share nine times in ten, but another choice of orbitals often changes a share by 10 to 60% of itself, and typically moves a centre by 0.1 eV, or by 0.3 for an early metal's d and 0.7 for a metal's p."}, "notes": ["Our DFT code projects the states on free atoms' orbitals, made orthogonal by Löwdin's method, and our own script averages over energy, so counts and shares are approximate.", "A shell's centre is the mean energy of the middle 80% of its filled states, over all its element's atoms, and its marks are the means around their 10% and 90% points. Its count includes its share of the bonds, so a formally empty shell has one too.", "In our tests against measurement (in arXiv:1505.05245 and arXiv:2007.11150), r²SCAN put the d states of Zn and Cd 1.6 to 3.2 eV too high.", "Energies are from the Fermi level, and states are counted down to −17 eV. A shell may have gaps between its marks, so its centre is a mean and needn't be a level. Weight in a distant band can pull a mark far out, and the centre too.", "Densities of states are of both spins, and are converged to about 5%, except beside narrow peaks and in dips. Those at the Fermi level are averaged over about 0.1 eV, so beside a steep edge they take in its tail.", "The empty d shell of Rb isn't projected on, though those of Ca, Sr and Ba are. So the other atoms' figures take in part of that weight, and can read up to about a fifth higher than they would beside one of those three.", "The rest of the states lies in shells that aren't named, such as most elements' outer s, or in no orbital, as between the atoms. Most metals' empty p shells aren't projected on, so their neighbours' counts and shares take in part of that weight.", "These states are calculated without spin–orbit coupling, which would split Rb 4p."], "values": {"filled_shells": {"Rb 4p": {"electrons_per_atom": 6.0, "centre_eV": -11.87, "lower_mark_eV": -12.2, "upper_mark_eV": -11.2}, "Zn 3d": {"electrons_per_atom": 10.0, "centre_eV": -7.19, "lower_mark_eV": -7.7, "upper_mark_eV": -6.8}, "As 4s": {"electrons_per_atom": 1.8, "centre_eV": -10.51, "lower_mark_eV": -12.6, "upper_mark_eV": -5.4}, "As 4p": {"electrons_per_atom": 4.5, "centre_eV": -2.46, "lower_mark_eV": -5.8, "upper_mark_eV": -0.7}}, "states_at_the_fermi_level_per_eV_per_atom": 0.098, "mean_states_per_eV_per_atom_in_ranges_from_the_fermi_level": {"−1.5 to 0 eV": 0.45, "−0.3 to 0 eV": 0.14, "0 to 0.3 eV": 0.087, "0 to 1.5 eV": 0.059}, "shares_at_the_fermi_level_percent": {"As 4p": 89, "Zn 3d": 4, "As 4s": 1, "the rest": 6}, "states_at_the_fermi_level_per_eV_per_atom_of_its_element": {"Zn 3d": 0.009, "As 4s": 0.002, "As 4p": 0.23}}, "structure": {"cell": {"a": 4.074, "b": 24.891, "c": 17.58}, "sites": [["Rb", "4a", 0, 0, 0], ["Rb", "4c", 0, 0.2806, 0.25], ["Rb", "8f", 0, 0.1374, 0.1168], ["Zn", "4c", 0, 0.9873, 0.25], ["Zn", "8f", 0, 0.1519, 0.5999], ["Zn", "8f", 0, 0.2817, 0.034], ["Zn", "8f", 0, 0.4247, 0.1644], ["As", "4c", 0, 0.8879, 0.25], ["As", "8f", 0, 0.2528, 0.6048], ["As", "8f", 0, 0.3873, 0.0373], ["As", "8f", 0, 0.4728, 0.679]], "relaxed_in": "r²SCAN+rVV10", "starting_structure": "a measured one from the Crystallography Open Database"}, "ground_state": {"method": "r²SCAN+rVV10", "program": "our DFT code", "energy_above_hull_meV_per_atom": 12, "magnetic_order": "none"}, "notes_on_the_results": {"notes": ["Within 1.5 eV of the Fermi level the density of states, per eV and atom and averaged over about 0.1 eV, is highest (0.66) at the lower end of that range. Within 1.5 eV of the Fermi level it is lowest (0.005) at +0.85 eV."]}, "run_times": {"this_property": ["Our DFT code, r²SCAN+rVV10 single point with density of states (36 atoms, 243 k-points, 1,024-point k-mesh for the density of states): 12 min on 16 vCPUs (Intel Xeon)."]}}